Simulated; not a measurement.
{"material": "amorphous Ta₅₉Y₂₂Al₁₉ oxide", "nominal_atomic_percent": {"Al": 6.15, "O": 67.64, "Ta": 19.09, "Y": 7.12}, "how_its_cells_were_made": "The learned potential PET-MAD-S 1.6 cooled 6 melts of about 99 atoms (starting temperature 4000 to 4400 K) at 87 to 98 K/ps, with its pressure corrected to DFT's, to 45% of their starting temperature, and then to 300 K in a few ps. VASP, in r²SCAN+rVV10 without spin, then relaxed each glass's atoms and volume at 0 K. Springs kept the hot anions from pairing. So fast a quench leaves more disorder than a real glass has, and the composition may really crystallise or unmix.", "cell": "Number 1 of 6. One cell's values scatter about the glass's.", "atoms_in_the_cell": {"Al": 6, "O": 67, "Ta": 19, "Y": 7}, "structure": {"method": "A learned potential's quench, last relaxed in r²SCAN+rVV10 by our DFT code.", "cubic_cell_side_angstrom": 11.026, "positions_angstrom": {"Al": [[10.88, 2.16, 4.12], [6.54, 9.15, 4.13], [1.18, 4.75, 3.07], [5.07, 1.34, 4.85], [6.29, 3.56, 9.95], [0.38, 10.56, 2.74]], "O": [[3.9, 5.38, 6.72], [7.6, 10.25, 3.26], [1.27, 4.33, 6.91], [10.47, 4.61, 3.96], [9.03, 7.24, 7.04], [0.77, 6.58, 2.81], [6.12, 9.57, 1.04], [0.83, 4.79, 9.55], [1.98, 2.86, 10.86], [0.31, 6.75, 5.78], [4.84, 9.58, 4.39], [8.35, 8.26, 0.72], [1.4, 6.72, 0.34], [4.77, 2.82, 5.79], [0.21, 4.33, 1.49], [7.23, 2.1, 9.78], [7.03, 9.04, 5.87], [0.28, 9.17, 10.91], [9.26, 2.86, 0.17], [4.35, 8.97, 7.5], [1.41, 9.13, 3.05], [9.15, 7.06, 3.51], [5.75, 0.61, 7.92], [9.76, 6.69, 10.07], [3.98, 0.46, 5.89], [2.97, 7.79, 5.18], [3.67, 1.61, 1.94], [5.69, 1.77, 3.31], [2.68, 10.28, 9.58], [8.73, 10.9, 10.69], [3.63, 5.39, 10.15], [7.33, 0.99, 1.47], [2.34, 5.54, 4.26], [8.79, 5.67, 1.37], [3.72, 7.6, 2.2], [7.23, 9.65, 8.3], [4.61, 8.07, 10.47], [6.7, 0.79, 5.44], [7.27, 3.41, 6.77], [0.33, 1.42, 6.91], [9.83, 2.14, 2.69], [2.97, 1.79, 8.18], [7.78, 5.66, 4.95], [7.06, 7.46, 9.34], [8.6, 1.12, 7.82], [9.69, 4.81, 6.64], [6.04, 6.6, 7.11], [6.38, 6.35, 0.97], [0.12, 9.76, 7.98], [9.46, 2.31, 5.22], [5.17, 3.53, 8.61], [4.98, 0.75, 10.83], [1.06, 0.76, 1.71], [5.69, 3.39, 0.57], [7.85, 3.89, 2.85], [0.03, 0.99, 9.76], [9.23, 10.42, 6.05], [9.81, 3.08, 8.67], [2.02, 6.88, 7.82], [5.67, 5.24, 3.6], [1.79, 9.98, 5.92], [7.45, 4.85, 9.88], [0.13, 0.38, 4.31], [9.91, 9.91, 2.08], [6.47, 7.74, 3.07], [2.56, 4.39, 1.83], [1.32, 2.91, 3.5]], "Ta": [[0.1, 10.78, 6.29], [9.47, 3.78, 1.73], [2.15, 5.77, 6.21], [4.63, 2.09, 7.57], [2.29, 7.52, 3.41], [5.53, 1.7, 1.26], [9.77, 6.05, 4.97], [3.65, 9.58, 5.88], [0.85, 10.3, 9.64], [8.0, 6.45, 10.63], [7.29, 5.87, 3.04], [8.15, 10.05, 1.33], [7.36, 7.84, 7.45], [9.03, 3.08, 6.91], [2.04, 2.36, 1.64], [8.97, 1.56, 9.81], [7.54, 10.87, 6.87], [5.31, 7.89, 1.18], [2.04, 5.06, 11.02]], "Y": [[10.55, 7.59, 1.22], [7.86, 1.5, 3.61], [10.88, 6.22, 8.2], [4.12, 6.74, 8.55], [5.82, 4.83, 5.76], [1.09, 2.78, 8.71], [4.89, 10.13, 9.52]]}}, "density": {"method": "The volume that VASP's r²SCAN+rVV10 gave after the learned potential's quench.", "known_error": "It was 4% from the measured density (root mean square) in 45 oxide glasses and dense films.", "g_per_cm3": 6.56}, "thermal_conductivity": {"method": "Calculated by the harmonic theory of Allen and Feldman, in r²SCAN+rVV10 without spin, by our plane-wave PAW DFT code. That relaxed the cell's atoms again at its volume, to 0.003 eV/Å, and found its force constants by perturbation theory, at 500 eV and Γ. They were interpolated to 4×4×4 wavevectors, with the long-ranged forces of the Born charges. A mode's diffusivity sums its couplings to the others by the heat flux, and we gave that sum's delta function a Gaussian's standard deviation of 1.1 meV, which is four spacings of the lower half of the modes. The modes have Bose–Einstein statistics, and the structure is frozen at every temperature. Anharmonicity, the long free paths of sound waves, any electrons' heat and a film's interfaces are left out.", "known_error": "It usually reads low, and it failed its check on films. For about 55 bulk oxide glasses at room temperature, it gave a median 0.8 of the measured value, and 0.65 to 1.1 for eight in ten. About a quarter of those were measured as diffusivities, which we multiplied by our own heat capacities. For 19 oxide and nitride films the median was 0.8 too, but that range was 0.5 to 1.6, and it predicted the changes between one laboratory's films no better than assuming none. In–Zn and In–Ga–Zn oxides read 0.45 to 0.75, and no oxide of Hf or Zr could be checked. Other temperatures are nearly unchecked, and the cold values can be much lower still, as Si₃N₄'s was at 100 K.", "at_300_k_w_per_m_k": 0.7, "along_x_y_and_z_at_300_k_w_per_m_k": [0.754, 0.669, 0.676], "by_temperature_w_per_m_k": {"100 K": 0.368, "150 K": 0.496, "200 K": 0.586, "250 K": 0.652, "300 K": 0.7, "400 K": 0.763, "500 K": 0.8, "600 K": 0.823}}, "dielectric_response": {"method": "Perturbation theory in r²SCAN+rVV10 by our DFT code, on a shifted 2×2×2 mesh, with the ions' part from the harmonic modes at Γ. One soft mode can dominate that part in a cell.", "known_error": "These weren't themselves checked against measurements. In 356 oxide cells both constants were a median 2% above those of a method in VASP, whose static constant erred by about 25% against measured oxides. That one was 1.6 to 1.8 times too high for five of nine films with much La or Zr, and only 0.4 to 0.6 of the four highest measured constants, those of Nb₂O₅, SrTa₂O₆, LaLuO₃ and a bismuth borate.", "electronic_dielectric_constant": 3.81, "static_dielectric_constant": 14.9, "mean_born_charges_e": {"Al": 3.17, "O": -2.25, "Ta": 5.42, "Y": 4.12}}, "run_times": ["r²SCAN+rVV10 relaxation, perturbation theory with a field and Allen–Feldman sums in our DFT code (99 atoms): 521 s on 16 vCPUs (AMD EPYC)."]}